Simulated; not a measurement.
{"series": "Knocking Al, kicked with any ligands of its own, off bare Al(110), along the normal, after a modification (6 in the cell, or 6.7 per nm²)", "what_changes": "the modifier, and with it the site", "about": "These values are gathered from the members' own records, and the series may have further members that aren't given here. A pair of members is compared in the methods that have both. The methods disagree on it if two put it in opposite orders, each by more than any stated margin, and it's otherwise too close to tell if one is within that margin. Signs are counted likewise. A percentage is null where the mean size is within the margin. Agreement between methods doesn't show that they're right.", "quantities": [{"quantity": "the least kick that takes it off, in eV", "methods_and_checks": ["Molecular dynamics in r²SCAN in VASP, on few k-points, with each threshold found to within 3%. Where surfaces are compared, each has one site, chosen for its few bonds to the host, and beside a foreign atom if any is. It needn't be the easiest site. A group's atoms all get the same velocity, and the threshold for a recoil of just one of them could be quite different. A sample was searched again in other functionals. Three thresholds in r²SCAN were checked against electron-beam damage. A threshold's largest part is the energy to free an atom, which was checked by 24 elements' cohesive energies, without zero-point or spin–orbit terms. In r²SCAN those are a mean of 0.36 eV (6%) off, and the differences between elements 0.51 eV (25%), of which 94% have the right sign. The three thresholds meet the marks that were set beforehand, but those differences miss theirs, of 20%, so a comparison between elemental solids is rough."], "members": [{"member": "added Br: Al from atom 57, with 9 bonds to Al and Br", "note": "AlBr₂ leaves.", "r²SCAN": 9.29}, {"member": "added Cl: Al from atom 59, with 9 bonds to Al and Cl", "note": "AlCl₂ leaves.", "r²SCAN": 8.01}, {"member": "added F: AlF from atom 60, with 4 bonds to F", "r²SCAN": 7.88}, {"member": "added O: Al from atom 54, with 11 bonds to Al and O", "r²SCAN": 8.45}]}, {"quantity": "the frozen removal energy, in eV", "methods_and_checks": ["In VASP, on few k-points. The energy to take the kicked atoms far away with every atom frozen, theirs and the slab's, as single points on the r²SCAN structure. The slab and the free atoms are each neutral, and each the lowest that a few starting spins led to. The other methods start from r²SCAN's electronic states, and only rVV10 has long-range dispersion. Nothing relaxes, so it's more than a desorption energy. It can't be measured."], "members": [{"member": "added Br: Al from atom 57, with 9 bonds to Al and Br", "r²SCAN": 4.15, "r²SCAN+rVV10": 4.34, "PBEsol": 4.49, "RPBE": 3.55}, {"member": "added Cl: Al from atom 59, with 9 bonds to Al and Cl", "r²SCAN": 4.22, "r²SCAN+rVV10": 4.41, "PBEsol": 4.56, "RPBE": 3.59}, {"member": "added F: AlF from atom 60, with 4 bonds to F", "r²SCAN": 6.71, "r²SCAN+rVV10": 6.88, "PBEsol": 6.22, "RPBE": 5.17}, {"member": "added O: Al from atom 54, with 11 bonds to Al and O", "r²SCAN": 9.01, "r²SCAN+rVV10": 9.2, "PBEsol": 8.85, "RPBE": 7.62}], "agreement": {"margin": 0.1, "all methods": {"on_each_member's_sign": {"agree": 4, "disagree": 0}, "on_each_pair's_order": {"agree": 5, "disagree": 0, "too_close_to_tell": 1}}, "r²SCAN+rVV10 against r²SCAN": {"on_each_member's_sign": {"agree": 4, "disagree": 0}, "on_each_pair's_order": {"agree": 5, "disagree": 0, "too_close_to_tell": 1}, "mean_difference": 0.185, "mean_absolute_difference_as_percent_of_the_mean_size": 3.1, "mean_absolute_difference_in_changes_between_members_as_percent_of_their_mean_size": 0.4}, "PBEsol against r²SCAN": {"on_each_member's_sign": {"agree": 4, "disagree": 0}, "on_each_pair's_order": {"agree": 5, "disagree": 0, "too_close_to_tell": 1}, "mean_difference": 0.0075, "mean_absolute_difference_as_percent_of_the_mean_size": 5.5, "mean_absolute_difference_in_changes_between_members_as_percent_of_their_mean_size": 17.5}, "RPBE against r²SCAN": {"on_each_member's_sign": {"agree": 4, "disagree": 0}, "on_each_pair's_order": {"agree": 5, "disagree": 0, "too_close_to_tell": 1}, "mean_difference": -1.04, "mean_absolute_difference_as_percent_of_the_mean_size": 17.3, "mean_absolute_difference_in_changes_between_members_as_percent_of_their_mean_size": 21.0}}}]}